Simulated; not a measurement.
{"formula": "CuCr2WO8", "space_group": "Cmmm", "property": "magnetic ordering temperature, exchange couplings and magnons", "method": {"name": "r²SCAN linear response, with a classical Monte Carlo", "program": "The DFT code and UppASD 6.0.2"}, "notes": ["The spins are turned slightly, with all the electrons free to relax, and the energy is mapped on E = −Σ J e·e over pairs of unit vectors, so a positive J favours parallel spins.", "The response leaves out the U with which the crystal was relaxed.", "The Curie–Weiss temperature is much rougher than an ordering temperature, and can have the wrong sign where couplings compete.", "A coupling's neighbours are the number of such pairs that an atom of its first site has, on average.", "An element's sites are numbered as they come in the structure.", "The values leave out spin–orbit coupling.", "The remaining notes are on the crystal's structure and ground state.", "r²SCAN+U can choose the wrong magnetic order, or give one to a crystal that really has none."], "caution": "Some of these results are doubtful; see the notes after them.", "structure": {"cell": {"a": 6.506, "b": 6.439, "c": 5.859}, "sites": [["Cu", "2a", 0, 0, 0], ["Cr", "4l", 0, 0.5, 0.241], ["W", "2d", 0, 0, 0.5], ["O", "4g", 0.3185, 0, 0], ["O", "4h", 0.3007, 0, 0.5], ["O", "8n", 0, 0.2014, 0.2637]], "relaxed_in": "r²SCAN+U (U = 3 eV on Cu, 1 eV on Cr and 3 eV on W)", "starting_structure": "a calculated one from the Alexandria database"}, "values": {"curie_temperature_K": 446, "mean_field_temperature_K": 839, "curie_weiss_temperature_K": 839, "model_keeps_the_order": true, "magnon_bandwidth_meV": 489, "spin_wave_stiffness_meV_Å2": 594, "exchange_stiffness_pJ_per_m": 5.8, "mean_spins_with_what_they_induce_μB": {"Cr": 1.5}, "chief_couplings": [{"pair": "Cr–Cr", "distance_Å": 2.82, "neighbours": 1, "J_meV": 131.7}, {"pair": "Cr–Cr", "distance_Å": 3.03, "neighbours": 1, "J_meV": 13.5}, {"pair": "Cr–Cr", "distance_Å": 4.58, "neighbours": 4, "J_meV": 5.8}, {"pair": "Cr–Cr", "distance_Å": 5.38, "neighbours": 4, "J_meV": 4.6}, {"pair": "Cr–Cr", "distance_Å": 5.49, "neighbours": 4, "J_meV": 2.0}, {"pair": "Cr–Cr", "distance_Å": 6.44, "neighbours": 2, "J_meV": 4.2}]}, "ground_state": {"method": "r²SCAN+U", "program": "dft", "energy_above_hull_meV_per_atom": 73, "magnetic_order": "ferrimagnetic"}, "notes_on_the_results": {"notes": ["An oxide or a halide without a gap is often a false metal, whose couplings can be far from the real crystal's.", "In this calculation it is a metal. The moments on Cu (0.77 μB), W (0.13 μB) and O1 (0.16 μB) count as induced, and not as spins. Induced moments are by Hirshfeld's partitioning.", "All of one atom's couplings add up to: Cr +217 meV. The model fades them out between 12 and 24 Å, and each sum is of the faded ones, though the chief couplings are given whole.", "In the model this order is stable against every small turn, so no spiral, canting or other order lies lower.", "The magnons are from linear spin-wave theory without anisotropy. Their stiffness is the geometric mean of three principal values that run from 500 to 760 meV Å². The higher magnons would be broadened by the electrons' spin flips.", "The response is on a k-mesh of 864 points, with a smearing of 0.1 eV.", "A metal's distant couplings converge slowly. In our test on 142 metals of up to 16 atoms, by the force theorem, a k-mesh 1.5 times as fine, with the couplings faded out by 36 Å, changed the mean-field temperature by a median 1%. It changed those stiffnesses and magnon speeds that we would give as values by a median 3%, and one in ten by over 14%, and it reversed the order's stability against small turns in 9 of the metals.", "The remaining notes are on the crystal's structure and ground state.", "The crystal comes out as a metal with its U, which suits insulators: a U favours moments, and an order of charges or orbitals that would open a gap can be missed."]}, "run_times": {"this_property": ["r²SCAN single point (12 atoms, 108 k-points, spin-polarised, light settings): 33 s on 4 vCPUs (Intel Xeon).", "r²SCAN single point with exchange couplings (12 atoms, 864 k-points, spin-polarised): 4.5 min on 8 vCPUs (Intel Xeon).", "UppASD, classical Heisenberg Monte Carlo temperature scan with the model's ground state and spin waves (2 spins and 944 couplings per cell, supercells of some thousands of spins): 3.5 min on 2 vCPUs (AMD EPYC).", "Together these used 45 vCPU-minutes."]}}